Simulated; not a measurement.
{"formula": "LaCuOSe", "space_group": "P4/nmm", "property": "lattice thermal conductivity", "of": {"temperature_K": 600}, "method": {"name": "the phonons' Boltzmann equation with three-phonon, four-phonon and isotope scattering, and wave-like tunnelling between branches, on forces from r²SCAN", "program": "The DFT code, phono3py 4.13 and FourPhonon 1.3, with our own scripts for the force constants", "known_error": "In our tests near 300 K, some in PBEsol, crystals that were too anharmonic for this method or had imaginary modes came out at 0.3 to 4 times the measured value."}, "notes": ["Wavevectors q are in the reciprocal axes of the conventional cell.", "The remaining notes are on the crystal's structure and ground state.", "r²SCAN puts Cu's and Ag's filled d levels too high, so such a compound's gap is typically 0.6 to 1.1 eV too narrow, and can close."], "caution": "Some of these results are doubtful; see the notes after them.", "structure": {"origin_choice": 2, "cell": {"a": 4.057, "c": 8.815}, "sites": [["La", "2c", 0.25, 0.25, 0.3596], ["Cu", "2a", 0.75, 0.25, 0], ["O", "2b", 0.75, 0.25, 0.5], ["Se", "2c", 0.25, 0.25, 0.8331]], "relaxed_in": "r²SCAN", "starting_structure": "a measured one from the Crystallography Open Database"}, "values": {"conductivity_W_per_m_K": null}, "ground_state": {"method": "r²SCAN", "program": "dft", "energy_above_hull_meV_per_atom": 0, "magnetic_order": "none"}, "notes_on_the_results": {"notes": ["The conductivity isn't settled, since at 600 K the calculated widths of its phonons are on average 37.3% of their frequencies, counting none as over 100%, and we trust this perturbation theory only up to 8%. Without four-phonon scattering, whose calculated rates are unsure once they are so high, the mean width would be 18.7%. The fitted force constants give no imaginary phonon.", "The solution itself came to 0.95 W/(m K), as a mean over directions. That and the figures below may be far off, and count as no values. In our tests, crystals that were too anharmonic mostly came out at 0.4 to 0.9 times their measured conductivities, but CuI at 4 times. The force constants were fitted to the forces in 90 randomly displaced supercells, with Born charges found by perturbation theory with r²SCAN.", "By direction, the solution came to 1.28 W/(m K) in the plane of a and b, and 0.28 along c.", "The heat capacity is 2.23 MJ/(m³ K). In displacements as large as classical thermal motion's, the cubic forces are 26% of the harmonic ones. The strongest bonds set that figure, which says little of a loosely held atom. Over all the modes, most of which carry little heat, the phonons' widths are on average 37.3% of their frequencies, and would be 18.7% without four-phonon scattering. Four-phonon collisions make 17% of the scattering of those that carry the heat.", "Half of the heat is carried by phonons below 335 cm⁻¹, and nine tenths below 444, in a spectrum that reaches 540 and whose widest gap runs from 204 to 279. Half is carried by free paths of over 1.5 nm, in modes that hold 6.9% of the heat capacity. Half is carried by phonons that are faster than 3.1 km/s, and half by those that live longer than 0.45 ps. These medians follow whichever modes still carry the heat, so more scattering can raise them. Those figures are of the mean over directions. In the worst one, half of the heat is carried by modes that hold 0.16% of the heat capacity, and the carriers' velocities have a median component that way of 2.0 km/s, and their lifetimes a median of 0.51 ps. In the best, those are 5.1%, 2.4 km/s and 0.45 ps.", "By frequency, in steps of 50 cm⁻¹ from zero, the shares of the heat are 5, 9, 12, 3, 0, 3, 28, 24, 7 and 7%, with 2% above 500. By branch, counted from the lowest at each wavevector, the first 6 carry 2, 2, 2, 0, 0 and 1%, and the other 18 together 94%.", "These are the 8 modes with the largest shares of the heat on this mesh of 1,183 wavevectors, each with its number of equivalent wavevectors, its frequency, speed and lifetime, and their joint share: branch 21 at q = (1/13, 0, 1/7), ×8, 356 cm⁻¹, 11 km/s, 0.51 ps, 1.7%; branch 21 at q = (1/13, 1/13, 3/7), ×8, 349 cm⁻¹, 8.6 km/s, 0.53 ps, 1.1%; branch 21 at q = (2/13, 1/13, 3/7), ×16, 387 cm⁻¹, 7.0 km/s, 0.39 ps, 1.0%; branch 21 at q = (1/13, 1/13, 2/7), ×8, 357 cm⁻¹, 8.7 km/s, 0.48 ps, 1.0%; branch 3 at q = (1/13, 0, 0), ×4, 31 cm⁻¹, 4.7 km/s, 1.8 ps, 1.0%; branch 21 at q = (1/13, 0, 2/7), ×8, 332 cm⁻¹, 8.5 km/s, 0.46 ps, 0.9%; branch 21 at q = (1/13, 1/13, 1/7), ×8, 378 cm⁻¹, 8.6 km/s, 0.45 ps, 0.9%; branch 21 at q = (6/13, 2/13, 3/7), ×16, 335 cm⁻¹, 4.3 km/s, 0.62 ps, 0.7%. The modes nearest Γ also stand for the longer waves that the mesh misses, so their shares, and those of the lowest frequencies, depend on the mesh. The four-phonon rates are sampled at random, so the lifetime and share of a mode that is scattered mostly that way can be far off.", "It would be 55% higher without four-phonon scattering, the same with one isotope of each element, and 3% lower by relaxation times, which treat every collision as resisting the flow. The rise without four-phonon scattering is more than those collisions' share suggests, partly since it rests on modes with little other scattering, which are sampled coarsely. Tunnelling between modes gives 22% of it, or 0.21 W/(m K), which is left out of the shares of the heat above. In grains of 100 nm, whose walls scatter every phonon, it is 0.94 W/(m K), or 99% as much. Of the heat in those grains, tunnelling aside, half is carried below 335 cm⁻¹ and nine tenths below 444, and the lowest three branches carry 5%. With the bulk crystal's tunnelling, the conductivity within such a grain is 1.26 W/(m K) along a, 1.26 along b and 0.28 along c. Tunnelling isn't calculated again for the mean values without four-phonon scattering, with one isotope of each element and in grains, but is held at 0.21 W/(m K).", "By the fitted force constants, the lowest optical mode at Γ is 41 cm⁻¹, moving the atoms mostly perpendicular to c, with 69% of its kinetic energy on Cu and 30% on Se; and the lowest mode of the waves that double the cell, at Z, is 28 cm⁻¹, moving the atoms mostly perpendicular to c, with 40% of its kinetic energy on La, 33% on Cu and 23% on Se. Under 40 cm⁻¹ the fit can be off by tens of cm⁻¹, and can hide a weak instability.", "At 600 K its phonons are strongly damped. Heat then also shifts their frequencies, which is left out, and can change the value by a third or more.", "A separate calculation of its harmonic spectrum, by frozen waves, found no imaginary mode at its own wavevectors."]}, "run_times": {"this_property": ["Drawing of randomly displaced supercells: 1 s on 4 vCPUs (AMD EPYC).", "r²SCAN single point, 82 runs: from 20 s (24 atoms, 12 k-points) to 53 s (40 atoms, 8 k-points) on 4 vCPUs (AMD EPYC), summing to 50 min.", "r²SCAN single point, 12 runs: from 15 s (40 atoms, 12 k-points) to 35 s (40 atoms, 3×3×3 k-mesh) on 16 vCPUs (AMD EPYC), summing to 4.3 min.", "r²SCAN DFPT permittivity and Born charges with their ground state (8 atoms, 100 k-points, further k-points of its own for the field's response): 57 s on 4 vCPUs (AMD EPYC).", "phono3py and FourPhonon, phonon Boltzmann transport with three-phonon scattering and randomly sampled four-phonon processes, after a fit of force constants to given forces (8 atoms, 1,183 three-phonon q-points): 2.2 min on 16 vCPUs (AMD EPYC).", "Together these used 5.2 vCPU-hours."]}}